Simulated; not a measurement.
{"formula": "NbTe4Br", "space_group": "C2/c", "property": "electric field gradients and quadrupole couplings", "method": {"name": "r²SCAN+rVV10", "program": "dft", "known_error": "In our tests on 74 crystals, 83 quadrupole couplings of various elements lay typically 10% from the measured ones, and within 25% four times in five, though small ones can be far off."}, "notes": ["The gradients are for atoms at rest. Vzz is the tensor's principal value of largest size. A coupling is the size of eQVzz/h, for the isotope's tabulated quadrupole moment Q (Stone, IAEA, INDC(NDS)-0833, 2021). A site's number counts its element's sites in the structure's order.", "Spin–orbit coupling is left out, which can move the gradients at and beside Te. In our tests it moved some heavy elements' by next to nothing, and Bi's in Bi₂Se₃ by over half."], "caution": "The crystal's structure or ground state is in some doubt; see the notes after the results.", "values": {"sites": {"Nb": {"Vzz_1e21_V_per_m2": 4.6, "asymmetry": 0.11, "isotope": "93Nb", "quadrupole_coupling_size_MHz": 35.6, "highest_NQR_line_MHz": 5.93}, "Te1": {"Vzz_1e21_V_per_m2": -25.2, "asymmetry": 0.69}, "Te2": {"Vzz_1e21_V_per_m2": 68.8, "asymmetry": 0.13}, "Br": {"Vzz_1e21_V_per_m2": -21.5, "asymmetry": 0.09, "Vzz_axis": "along c", "isotope": "79Br", "quadrupole_coupling_size_MHz": 160, "highest_NQR_line_MHz": 80.2}}}, "structure": {"cell": {"a": 8.894, "b": 13.27, "c": 6.696, "beta": 111.37}, "sites": [["Nb", "4e", 0, 0.0006, 0.25], ["Te", "8f", 0.0629, 0.1708, 0.5317], ["Te", "8f", 0.2457, 0.0825, 0.1183], ["Br", "4e", 0, 0.4224, 0.25]], "relaxed_in": "r²SCAN+rVV10", "starting_structure": "a calculated one from the Alexandria database"}, "ground_state": {"method": "r²SCAN+rVV10", "program": "dft", "energy_above_hull_meV_per_atom": 18, "magnetic_order": "none"}, "notes_on_the_results": {"notes": ["By Löwdin's projections, Br's p orbital along the axis of Vzz holds 1.95 electrons, and the two across it 1.75 each on average. These counts move charge from anions to cations, so they compare only between sites with like neighbours, and to about 0.03 electron. In our tests such counts followed large changes of a gradient, but not always those of about 10%.", "The remaining notes are on the crystal's structure and ground state.", "In r²SCAN+rVV10, a gap as narrow as this crystal's is often half the real one, or less."]}, "run_times": {"this_property": ["r²SCAN+rVV10 single point with electric field gradients (12 atoms, 120 k-points): 18 s on 16 vCPUs (Intel Xeon).", "r²SCAN+rVV10 single point (12 atoms, 120 k-points): 19 s on 16 vCPUs (Intel Xeon).", "Together these used 9.9 vCPU-minutes."]}}